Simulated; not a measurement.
{"formula": "In3Cr2Br9", "space_group": "P3m1", "property": "magnetic ground state among collinear orders", "method": {"name": "r²SCAN+U+rVV10 (U = 1 eV on Cr)", "program": "dft", "known_error": "On oxides and halides with a U in our tests, it told rightly whether a magnet has a net moment or is an antiferromagnet in 158 of 184, missed measured ordered moments by 0.3 μB on average, and gave an order to 10 of 11 that really have none. Its competing phases and elements may have used any of our builds. Put on one zero, their energies agreed within 0.13 meV per atom in nine of ten, but about one magnetic run in fifty ended in another state."}, "notes": ["The moments are spins alone, and a site's is that within a sphere whose radius is about 0.4 of its atom's shortest bond.", "A label such as Cr4 counts that element's sites, in the structure's order.", "In our tests on five chlorides and bromides, the gap in r²SCAN with a U was up to 1.5 eV too narrow."], "caution": "Some of these results are doubtful; see the notes after them.", "structure": {"cell": {"a": 7.222, "c": 18.107}, "sites": [["In", "1a", 0, 0, 0], ["In", "1a", 0, 0, 0.3906], ["In", "1b", "1/3", "2/3", 0.4995], ["In", "1b", "1/3", "2/3", 0.8908], ["In", "1c", "2/3", "1/3", 0.1742], ["In", "1c", "2/3", "1/3", 0.6741], ["Cr", "1a", 0, 0, 0.6109], ["Cr", "1a", 0, 0, 0.7892], ["Cr", "1b", "1/3", "2/3", 0.1116], ["Cr", "1b", "1/3", "2/3", 0.2881], ["Br", "3d", 0.1591, 0.8409, 0.6993], ["Br", "3d", 0.1735, 0.8265, 0.1991], ["Br", "3d", 0.496, 0.504, 0.035], ["Br", "3d", 0.4958, 0.5042, 0.3639], ["Br", "3d", 0.8371, 0.1629, 0.5347], ["Br", "3d", 0.8373, 0.1627, 0.8645]], "relaxed_in": "r²SCAN+U+rVV10 (U = 1 eV on Cr)", "starting_structure": "a guess, made by putting other elements into another crystal's structure, and relaxing or resizing it with learned potentials"}, "values": {"magnetic_order": "ferrimagnetic", "kind_of_order_is_decided_in_this_method": false, "net_moment_μB_per_formula_unit": 3.0, "magnetisation_T": 0.085, "site_moments_μB": {"Cr4": 2.84, "Cr1": 2.85, "Cr2": 2.85, "Cr3": -2.84, "Br1": -0.04}, "list_of_orders": [{"order": "spins opposed in all of the Cr–Cr pairs at 3.23 Å and 2/3 at 7.15 Å", "energy_meV_per_magnetic_atom": -2.5}, {"order": "spins opposed in none of the Cr–Cr pairs at 3.23 Å and 2/3 at 7.15 Å", "energy_meV_per_magnetic_atom": -2.5}, {"order": "spins opposed in none of the Cr–Cr pairs at 3.23 Å and 1/3 at 7.15 Å", "energy_meV_per_magnetic_atom": -2.0}, {"order": "spins opposed in all of the Cr–Cr pairs at 3.23 Å and 1/3 at 7.15 Å", "energy_meV_per_magnetic_atom": -1.8}, {"order": "the ground state's order (spins opposed in half of the Cr–Cr pairs at 3.23 Å and half at 7.15 Å)", "energy_meV_per_magnetic_atom": -0.6}, {"order": "parallel spins", "energy_meV_per_magnetic_atom": 0}]}, "ground_state": {"method": "r²SCAN+U+rVV10", "program": "dft", "energy_above_hull_meV_per_atom": 37}, "notes_on_the_results": {"notes": ["By their coarse meshes of k-points, the list's energies can be several meV off.", "The crystal's structure is within 0.1 Å of space group P6_3mc.", "The crystal's relaxation began in space group P6_3/m with 28 atoms in the primitive cell, and didn't keep that symmetry.", "The magnetic order is undecided, since the lowest states are too close to rank with confidence. One of them has opposed spins and no net moment, and the values are for another. Spins are opposed in all of the Cr3–Cr4 pairs at 3.20 Å and in none of the Cr1–Cr2 pairs at 3.23 Å.", "This is the lowest state found from 11 collinear starts. The list's distances and energies, per Cr, are from rougher runs with fewer k-points, on the structure to which parallel spins first relaxed. With the two compared states relaxed and with the full k-points, this state lies 1.0 meV per Cr below parallel spins. The order that is lowest in the list was relaxed too, and ended clearly higher. The list leaves out further states, from −1.6 up.", "Parallel spins gain 5.3 meV per Cr when they are relaxed from this order's own structure. The comparison of the orders is with that state."]}}